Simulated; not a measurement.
{"subject": "InAlP₂ with Be on 3.12% of the Al sites (3.4×10²⁰ cm⁻³)", "series": ["Dopants on 3.12% of the Al sites of InAlP₂ (3.4×10²⁰ cm⁻³)", "Be on Al in InAlP₂"], "host": {"name": "InAlP₂", "space_group": "P-4m2", "conventional_vectors_ang": {"a": [0.0, -4.016, 0.0], "b": [4.016, 0.0, 0.0], "c": [0.0, 0.0, 5.694]}, "about": "Its lattice was relaxed beforehand in our DFT code, with r²SCAN. It's an ordered model of an alloy whose real crystals are usually disordered.", "conduction_edge_at": "M", "valence_edge_at": "Γ"}, "cell": {"about": "One neutral dopant in a periodic cell with the undoped lattice, so the dopants form an ordered array, all of them substitutional, with no pairs, clusters or compensating defects. It doesn't show whether so much can be dissolved, or how much of it would be active in a real sample. In particular, one neutral dopant can't form a negative DX centre by taking another's electron.", "formula": "In32Al31P64Be", "nearest_dopants_apart_ang": 16.1, "vectors_ang": [[16.066, 0.0, 0.0], [0.0, 16.066, 0.0], [8.033, 8.033, 11.388]]}, "structure": {"method": "r²SCAN in VASP 6.6.1 (our patched build), on a k-mesh of 3×3×3, through Γ, with our own optimiser. PBEsol first relaxed 6 starts with no symmetry in a cell of 64 atoms: the dopant on its site, with its neighbours moved out or in, with a bond broken in either of two ways, and shaken. r²SCAN then relaxed the lowest few there, each with the symmetry that it nearly had, and the best once more with no symmetry and a bond stretched. The lowest, and up to three others that might be lower at this concentration, were then relaxed in this cell. A form with less symmetry is taken only if it's lower by about 0.03 eV. In r²SCAN, a dopant whose valence differs from the replaced atom's began with a moment, and unless one is given lost it, or was lower without it. A hybrid's own relaxation, which wasn't run, might trap a carrier that this leaves free.", "site": "Al site, beside 4 P", "point_group": "-42m", "keeps_the_site's_symmetry": true, "dopant's_move_ang": 0.0, "bonds_ang": ["P 2.253", "P 2.253", "P 2.253", "P 2.253"], "the_replaced_atom's_bonds_ang": ["P 2.389", "P 2.389", "P 2.389", "P 2.389"], "atoms_near_the_dopant_ang": ["Be 0.000 0.000 0.000", "P -1.901 0.000 -1.209", "P 0.000 -1.901 1.209", "P 0.000 1.901 1.209", "P 1.901 0.000 -1.209", "In -2.001 -1.959 -2.806", "In 1.959 2.001 2.806", "In -2.001 1.959 -2.806", "In 1.959 -2.001 2.806", "In 2.001 -1.959 -2.806", "In 2.001 1.959 -2.806", "In -1.959 2.001 2.806", "In -1.959 -2.001 2.806", "Al 0.000 3.965 0.020", "Al 0.000 -3.965 0.020", "Al 3.965 0.000 -0.021", "Al -3.965 0.000 -0.021"]}, "lattice_strain": {"method": "r²SCAN in VASP 6.6.1 (our patched build): the doped cell's stress, less the undoped cell's and corrected for the plane waves' cutoff and the forces left on its atoms, over the host's stiffness. This is the strain that would free the cell, to first order, averaged over the dopant's orientations. It includes the free carriers' own effect. The bands below are at the undoped lattice, and the gap's further change is the undoped host's under this strain, in r²SCAN.", "known_error": "Against measured lattices, for 17 dopants in Si, Ge, diamond, GaAs, GaSb and two oxides, the median error in the strain over the dopants' density was 0.25 Å³, or 9%, with every sign right, which passed our check. In those oxides, Nb's in SrTiO₃ was 1% too large, and Sn's in In₂O₃ 37% too small. It has no layered host.", "mean_linear_strain_percent": -0.125, "by_axis_percent": {"across c": -0.199, "along c": 0.022}, "linear_strain_over_the_dopants'_density_ang3": -3.68, "gap's_further_change_eV": -0.014}, "bands": {"method": "Each method is a self-consistent run in VASP 6.6.1 (our patched build) on the structure above, with a Gaussian smearing of 0.08 eV and no spin–orbit coupling. Our own script unfolds its orbitals by projecting them on the host's Bloch states. A doped cell's band edge is where most of the weight of the host's edge state has gone, so the dopant's own states may lie in the gap beyond it. Where the dopant splits degenerate states, an edge or valley is the mean of those that fold onto one k-point of the cell. Changes are from the same cell with no dopant, and an edge's own shift is against the mean potential at the cores of the host's atoms beyond the dopant's neighbours. A share on an atom is that of the weight within all the atoms' spheres. Carriers count as free where over half of their orbital (or 35%, if that gives a whole number of them) lies on the host's few states nearest the edge, or nearly all on its nearest dozen, and the edge itself holds some. Two filled orbitals that share one such state evenly count as one. The plane waves reach 330 eV, with the PAW files Al_GW, Be_GW, In_d_GW and P_GW. The undoped host's Fermi surface for that many carriers comes from fine k-meshes of its primitive cell, in the same method, at 0 K, and gives the rigid bands' values. The unfolded band's shift and slope at 4 pairs of k-points then give the values with the dopant, and those with the same carriers in a uniform background in its place. Those points lie away from the array's Bragg planes, on HSE06's surface for the nearest of 0.5, 1, 2 or 3 carriers in the cell. An ordered array also slows an orbital just by mixing in the host's states that it folds nearby, as a random alloy wouldn't. So the slope is divided by that which the same mixture of up to 14 of the nearest would have in the rigid bands. The Fermi level and the edges keep the array's repulsion between those states, except among nearly level ones, whose mean is taken. The optical mass is ne²/ε₀ωp², with ωp unscreened, so a measured plasma edge lies lower by about √ε∞. It has no enhancement by phonons. None of these functionals has the carriers' dynamical screening, which narrows a real doped crystal's gap, and only the hybrid has part of their exchange. The array folds host states near the valence edge onto each other, and the dopant's self-consistent potential mixes them. The scattering potential is the root-mean-square matrix element between those that first become nearly level, about 0.17 eV from the edge and 0.48 Å⁻¹ apart, times the cell's volume. Where a second band is nearly level at the same wavevector, the mean includes the element with it too, which may be zero by symmetry. In the Born approximation the rate of scattering between them goes as its square. It isn't a mobility, and says nothing of scattering between other states. It's left out where the dopant mixes them strongly with further levels.", "known_error": "The masses missed our check against measured plasma energies: for 10 pairs of host and dopant, HSE06's median error was 32%, and the meta-GGAs' 19 to 34%. In HSE06, Mo in In₂O₃ got no mass, and counts as a miss. P in Ge was within 1%, Sn in In₂O₃ about 10% too light, C in GaAs 45% too heavy, and Nb in SrTiO₃ 65% too light. Two labs' masses for Al in ZnO themselves differ by a factor of 1.8. The rise of the absorption edge, or of the Fermi level over the valence edge, missed our check: for 10 donors in oxides and GaN, HSE06's was always above the measured one, by a median of 0.24 eV, or 82%, and the meta-GGAs' by 0.23 to 0.29 eV. It had the right order in 39 of the 41 pairs of one lab's samples that differ by over 0.05 eV. The gap's narrowing by carriers missed our check: for Si in β-Ga₂O₃ and Zn in GaAs, HSE06 gave only about 12% of that inferred from measurements, and the meta-GGAs about 5%. In our tests on F in ZnO and Al in Si, a cutoff of 620 eV with finer grids moved the meta-GGAs' change of gap, Fermi level and mass by at most 1%. For Al in 54 atoms of Si, a finer k-mesh moved HSE06's by 3%, 1% and under 1%. The array's shape matters. For 147 dopants in two shapes of cell, scaled to one concentration, r²SCAN's change of gap differed by a median of 0.012 eV (28% of it), and for one in ten by over 0.04 eV, or more than its own size. Between two shapes of cell, for 120 donors and acceptors in r²SCAN, the dopant's effect on the Fermi level differed by a median of 0.006 eV (2% of its depth), and for one in ten by over 0.04 eV (9%). Its effect on the mass differed by under 4% of the mass for nine in ten.", "r²SCAN, a meta-GGA": {"k_mesh": "3×3×3, through Γ", "spin": "It was run without spin.", "outcome": "Each dopant gives 1 free hole to the host's valence band, or 3.4×10²⁰ cm⁻³.", "undoped_gap_eV": 1.919, "gap_change_eV": -0.014, "conduction_edge": {"shift_eV": 0.033, "weight_kept_percent": 100, "on_the_dopant_percent": 0.2}, "valence_edge": {"shift_eV": 0.047, "weight_kept_percent": 98, "on_the_dopant_percent": 0.3}, "next_valleys": [{"band": "conduction", "at": "0.21 of the way from Γ to Z", "from_the_edge_when_undoped_eV": 0.133, "change_eV": -0.006}, {"band": "conduction", "at": "R", "from_the_edge_when_undoped_eV": 0.264, "change_eV": -0.016}], "free_holes": {"with_the_dopant": {"fermi_level_below_the_valence_edge_eV": 0.149, "fermi_level_below_the_conduction_edge_eV": 2.054, "optical_mass_in_electron_masses": 0.585, "unscreened_plasma_energy_eV": 0.895}, "undoped_in_a_uniform_background": {"gap_change_eV": 0.014, "fermi_level_below_the_valence_edge_eV": 0.151, "optical_mass_in_electron_masses": 0.585, "unscreened_plasma_energy_eV": 0.896}, "undoped_with_rigid_bands": {"fermi_level_below_the_valence_edge_eV": 0.151, "optical_mass_in_electron_masses": 0.583, "optical_mass_by_axis": {"across c": 0.535, "along c": 0.712}, "unscreened_plasma_energy_eV": 0.897, "states_at_the_fermi_level_per_eV_cm3": 4.2e+21}, "rigid_bands'_change_with_spin_orbit_coupling": {"fermi_level's_depth_eV": 0.024, "optical_mass_percent": 3}}, "band_at_the_fermi_surface": {"slope_over_the_undoped_band's": 1.0, "at_each_pair_of_k_points": [0.97, 1.0, 1.0, 1.0], "with_only_the_seven_nearest_put_down_to_the_array": 1.0, "with_the_array's_own_slowing": 0.94, "weight_kept_percent": 94, "on_the_dopant_percent": 0.4, "on_the_replaced_atom_when_undoped_percent": 0.2}, "scattering_potential_for_holes_eV_ang3": 99.0}, "TASK, a meta-GGA made for band gaps": {"k_mesh": "3×3×3, through Γ", "spin": "It was run without spin.", "outcome": "Each dopant gives 1 free hole to the host's valence band, or 3.4×10²⁰ cm⁻³.", "undoped_gap_eV": 2.309, "gap_change_eV": -0.035, "conduction_edge": {"shift_eV": 0.019, "weight_kept_percent": 100, "on_the_dopant_percent": 0.0}, "valence_edge": {"shift_eV": 0.054, "weight_kept_percent": 97, "on_the_dopant_percent": 0.3}, "next_valleys": [{"band": "conduction", "at": "0.21 of the way from Γ to Z", "from_the_edge_when_undoped_eV": 0.373, "change_eV": 0.01}, {"band": "conduction", "at": "R", "from_the_edge_when_undoped_eV": 0.367, "change_eV": -0.001}], "free_holes": {"with_the_dopant": {"fermi_level_below_the_valence_edge_eV": 0.153, "fermi_level_below_the_conduction_edge_eV": 2.427, "optical_mass_in_electron_masses": 0.577, "unscreened_plasma_energy_eV": 0.901}, "undoped_in_a_uniform_background": {"gap_change_eV": 0.01, "fermi_level_below_the_valence_edge_eV": 0.155, "optical_mass_in_electron_masses": 0.576, "unscreened_plasma_energy_eV": 0.902}, "undoped_with_rigid_bands": {"fermi_level_below_the_valence_edge_eV": 0.155, "optical_mass_in_electron_masses": 0.575, "optical_mass_by_axis": {"across c": 0.534, "along c": 0.677}, "unscreened_plasma_energy_eV": 0.903, "states_at_the_fermi_level_per_eV_cm3": 4.1e+21}}, "band_at_the_fermi_surface": {"slope_over_the_undoped_band's": 1.0, "at_each_pair_of_k_points": [0.97, 1.0, 1.0, 1.0], "with_only_the_seven_nearest_put_down_to_the_array": 1.0, "with_the_array's_own_slowing": 0.93, "weight_kept_percent": 93, "on_the_dopant_percent": 0.4, "on_the_replaced_atom_when_undoped_percent": 0.2}, "scattering_potential_for_holes_eV_ang3": 110.0, "notes": ["This method puts another state lowest at the conduction edge's k-point than the others do, so its edge and its change of gap are that state's."]}, "LAK, a meta-GGA made for gaps and bonding": {"k_mesh": "3×3×3, through Γ", "spin": "It was run without spin.", "outcome": "Each dopant gives 1 free hole to the host's valence band, or 3.4×10²⁰ cm⁻³.", "undoped_gap_eV": 2.322, "gap_change_eV": -0.018, "conduction_edge": {"shift_eV": 0.034, "weight_kept_percent": 100, "on_the_dopant_percent": 0.2}, "valence_edge": {"shift_eV": 0.052, "weight_kept_percent": 97, "on_the_dopant_percent": 0.4}, "next_valleys": [{"band": "conduction", "at": "0.21 of the way from Γ to Z", "from_the_edge_when_undoped_eV": 0.137, "change_eV": -0.006}, {"band": "conduction", "at": "R", "from_the_edge_when_undoped_eV": 0.323, "change_eV": -0.018}], "free_holes": {"with_the_dopant": {"fermi_level_below_the_valence_edge_eV": 0.139, "fermi_level_below_the_conduction_edge_eV": 2.443, "optical_mass_in_electron_masses": 0.633, "unscreened_plasma_energy_eV": 0.861}, "undoped_in_a_uniform_background": {"gap_change_eV": 0.012, "fermi_level_below_the_valence_edge_eV": 0.141, "optical_mass_in_electron_masses": 0.632, "unscreened_plasma_energy_eV": 0.862}, "undoped_with_rigid_bands": {"fermi_level_below_the_valence_edge_eV": 0.142, "optical_mass_in_electron_masses": 0.63, "optical_mass_by_axis": {"across c": 0.585, "along c": 0.746}, "unscreened_plasma_energy_eV": 0.863, "states_at_the_fermi_level_per_eV_cm3": 4.5e+21}}, "band_at_the_fermi_surface": {"slope_over_the_undoped_band's": 1.0, "at_each_pair_of_k_points": [0.97, 1.0, 1.0, 1.0], "with_only_the_seven_nearest_put_down_to_the_array": 1.0, "with_the_array's_own_slowing": 0.93, "weight_kept_percent": 93, "on_the_dopant_percent": 0.5, "on_the_replaced_atom_when_undoped_percent": 0.2}, "scattering_potential_for_holes_eV_ang3": 110.0}, "no_result": {"HSE06": "It wasn't run in this cell."}, "agreement": "The methods agree on the number of free carriers. At the undoped lattice the gap narrows in r²SCAN, TASK and LAK. Against the rigid bands', the optical mass changes by no more than 8% in r²SCAN, TASK and LAK."}, "run_times": ["PBEsol relaxation of a doped cell in VASP, 6 runs (64 atoms): 182 to 437 s each on 8 vCPUs (AMD EPYC, Intel Xeon).", "r²SCAN relaxation of a doped cell in VASP, 3 runs (64 to 128 atoms): 757 to 2,859 s each on 32 vCPUs (AMD EPYC, Intel Xeon).", "r²SCAN bands of the doped cell in VASP (128 atoms): 2,468 s on 32 vCPUs (AMD EPYC).", "r²SCAN bands of the undoped cell in VASP (128 atoms): 3,022 s on 32 vCPUs (AMD EPYC).", "r²SCAN bands of the undoped cell with carriers in a uniform background in VASP (128 atoms): 2,655 s on 32 vCPUs (AMD EPYC).", "TASK bands of the doped cell in VASP (128 atoms): 2,900 s on 32 vCPUs (Intel Xeon).", "TASK bands of the undoped cell in VASP (128 atoms): 3,083 s on 32 vCPUs (Intel Xeon).", "TASK bands of the undoped cell with carriers in a uniform background in VASP (128 atoms): 1,816 s on 32 vCPUs (AMD EPYC).", "LAK bands of the doped cell in VASP (128 atoms): 2,369 s on 32 vCPUs (Intel Xeon).", "LAK bands of the undoped cell in VASP (128 atoms): 2,496 s on 32 vCPUs (AMD EPYC).", "LAK bands of the undoped cell with carriers in a uniform background in VASP (128 atoms): 2,247 s on 32 vCPUs (Intel Xeon).", "r²SCAN stress of the doped cell in VASP (128 atoms): 2,847 s on 32 vCPUs (AMD EPYC).", "r²SCAN stress of the undoped cell in VASP (128 atoms): 1,958 s on 32 vCPUs (AMD EPYC)."]}